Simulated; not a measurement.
{"series": "The resistance of grain boundaries in NiAl (CsCl type): the misorientation of the (310) twin, on other planes through [001]", "what_changes": "the plane's inclination to (310). A member keeps its usual name, which may be another description of the same boundary.", "about": "These values are gathered from the members' own records, and the series may have further members that aren't given here. A pair of members is compared in the methods that have both. The methods disagree on it if two put it in opposite orders, each by more than any stated margin, and it's otherwise too close to tell if one is within that margin. Signs are counted likewise. A percentage is null where the mean size is within the margin. Agreement between methods doesn't show that they're right.", "quantities": [{"quantity": "the specific resistance at 300 K, in fΩ m²", "methods_and_checks": ["Landauer transmission from plane-wave DFT, in r²SCAN, PBEsol and LAK (the meta-GGA of Lebeda, Aschebrock and Kümmel), across one flat, ordered boundary that r²SCAN relaxed from potentials' proposals. The resistance leaves out the perfect crystals' ballistic one. We found no usable measurement of the resistance of a boundary or fault in such a compound. On elemental metals' clean boundaries this method missed its lab check, as in earlier studies, since real polycrystals resisted up to several times as much."], "members": [{"member": "Σ5 (310)[001] symmetric tilt boundary, at 0°", "r²SCAN": 0.574, "PBEsol": 0.556, "LAK": 0.594}, {"member": "Σ5 (430)/(100)[001] asymmetric tilt boundary, at 18.4°", "r²SCAN": 0.951, "PBEsol": 0.914, "LAK": 0.99}, {"member": "Σ5 (210)[001] symmetric tilt boundary, at 45°", "r²SCAN": 0.816, "PBEsol": 0.782, "LAK": 0.849}], "agreement": {"margin": 0.02, "all methods": {"on_each_member's_sign": {"agree": 3, "disagree": 0}, "on_each_pair's_order": {"agree": 3, "disagree": 0}}, "PBEsol against r²SCAN": {"on_each_member's_sign": {"agree": 3, "disagree": 0}, "on_each_pair's_order": {"agree": 3, "disagree": 0}, "mean_difference": -0.0297, "mean_absolute_difference_as_percent_of_the_mean_size": 3.8, "mean_absolute_difference_in_changes_between_members_as_percent_of_their_mean_size": 5.0}, "LAK against r²SCAN": {"on_each_member's_sign": {"agree": 3, "disagree": 0}, "on_each_pair's_order": {"agree": 3, "disagree": 0}, "mean_difference": 0.0307, "mean_absolute_difference_as_percent_of_the_mean_size": 3.9, "mean_absolute_difference_in_changes_between_members_as_percent_of_their_mean_size": 5.0}}}]}